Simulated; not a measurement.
{"formula": "K2Sr2NpO6", "space_group": "C2/m", "property": "magnetic ground state among collinear orders", "method": {"name": "r²SCAN+U (U = 1 eV on Np)", "program": "dft", "known_error": "Our tests don't give its error for the magnetic order of a compound of Np or Pu, and it can choose the wrong order, or give one to a crystal that really has none."}, "notes": ["The moments are spins alone, and a site's is that within a sphere whose radius is about 0.4 of its atom's shortest bond.", "A label such as O1 counts that element's sites, in the structure's order.", "The values with spin–orbit coupling rest on a further run, with no atom moved and the spins started along c. All the others leave it out. A small change in an actinide's spin doesn't show that the coupling matters little.", "The moments on neptunium are the spins alone, without the orbital moment, which opposes the spin and is usually as large or larger. The real moments on neptunium, and their order, may be quite different, or they may vanish.", "With spin–orbit coupling a gap in r²SCAN+U is usually too narrow, so it needn't be nearer the real one than the gap without."], "caution": "Some of these results are doubtful; see the notes after them.", "structure": {"cell": {"a": 6.316, "b": 10.597, "c": 6.559, "beta": 107.88}, "sites": [["K", "4g", 0, 0.1677, 0], ["Sr", "4h", 0, 0.3375, 0.5], ["Np", "2c", 0, 0, 0.5], ["O", "4i", 0.213, 0, 0.3153], ["O", "8j", 0.195, 0.1458, 0.6788]], "relaxed_in": "r²SCAN+U (U = 1 eV on Np)", "starting_structure": "a calculated one from the Alexandria database"}, "values": {"magnetic_order": "ferromagnetic", "kind_of_order_is_decided_in_this_method": false, "net_moment_μB_per_formula_unit": 1.0, "magnetisation_T": 0.056, "site_moments_μB": {"Np": 1.07, "O1": -0.05, "O2": -0.05}, "with_spin_orbit": {"sizes_of_spin_moments_μB": {"Np": 0.99}, "net_spin_moment_μB_per_formula_unit": 0.95}, "without_it_on_the_same_k_points": {"sizes_of_spin_moments_μB": {"Np": 1.07}, "net_spin_moment_μB_per_formula_unit": 1.0}, "list_of_orders": [{"order": "spins opposed in none of the Np–Np pairs at 6.17 Å and all at 6.56 Å", "energy_meV_per_magnetic_atom": 0.0}, {"order": "parallel spins", "energy_meV_per_magnetic_atom": 0}, {"order": "spins opposed in half of the Np–Np pairs at 6.17 Å and none at 6.56 Å", "energy_meV_per_magnetic_atom": 0.1}, {"order": "spins opposed in half of the Np–Np pairs at 6.17 Å and all at 6.56 Å", "energy_meV_per_magnetic_atom": 0.1}, {"order": "spins opposed in all of the Np–Np pairs at 6.17 Å and none at 6.56 Å", "energy_meV_per_magnetic_atom": 0.1}]}, "ground_state": {"method": "r²SCAN+U", "program": "dft", "energy_above_hull_meV_per_atom": 25}, "notes_on_the_results": {"notes": ["By their coarse meshes of k-points, the list's energies can be several meV off.", "The lowest orders that were compared lie within 1 meV per magnetic atom of each other, so in this method the crystal would order only below about 10 K, if at all, unless other pairs of spins couple more strongly.", "The magnetic order is undecided, since the lowest states are too close to rank with confidence. One of them has opposed spins and no net moment, and the values are for another.", "This is the lowest state found from seven collinear starts. The list's distances and energies, per Np, are from rougher runs with fewer k-points, on the structure relaxed from parallel spins. With the full k-points, and relaxed only where that promised a gain, the best other state lies within 0.1 meV per Np of it. The list leaves out further states, from +0.2 up.", "The electrons with a U may settle in several states, and this is the lowest that a search found in this cell."]}}